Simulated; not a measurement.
{"formula": "CuRh2Se4", "space_group": "C2/m", "property": "Bader charges", "method": {"name": "r²SCAN, with Bader's analysis of the density", "program": "our DFT code", "known_error": "In our tests on over 100 crystals, our DFT code's and VASP's mean charges of an element differed by 0.01 e in the median, and by about 0.3 e at most, in perchlorates, where our DFT code's match a calculation with all the electrons."}, "notes": ["Sites are numbered by element in the order of the structure's list, and are given only where an element's atoms differ by 0.05 e or more.", "A Bader charge is not an oxidation state: in a salt it's usually smaller, and in an alloy it also counts how the atoms share the space.", "Our own script averages the atoms' charges, and gives any maximum of the density on a bond between two like atoms of a non-metal or metalloid to those atoms.", "Electrons between the atoms, as in an electride, count as an atom's unless the density has a maximum there."], "structure": {"cell": {"a": 12.616, "b": 3.766, "c": 6.447, "beta": 121.34}, "sites": [["Cu", "2a", 0, 0, 0], ["Rh", "4i", 0.2554, 0, 0.2643], ["Se", "4i", 0.1295, 0, 0.463], ["Se", "4i", 0.3667, 0, 0.0343]], "relaxed_in": "r²SCAN", "starting_structure": "a calculated one from the Alexandria database"}, "values": {"mean_charges_e": {"Cu": 0.54, "Rh": 0.3, "Se": -0.28}, "charges_of_unlike_sites_e": {"Se1": -0.23, "Se2": -0.34}, "mean_basin_volumes_Å3": {"Cu": 11.5, "Rh": 15.4, "Se": 22.1}}, "ground_state": {"method": "r²SCAN", "program": "our DFT code", "energy_above_hull_meV_per_atom": 83, "magnetic_order": "none"}, "notes_on_the_results": {"notes": ["The remaining notes are on the crystal's structure and ground state.", "The crystal lies 83 meV per atom above another structure of this formula, one from the Materials Project in space group Fd-3m."]}, "run_times": {"this_property": ["Our DFT code, r²SCAN single point with Bader charges (7 atoms, 784 k-points): 24 s on 16 vCPUs (Intel Xeon)."]}}